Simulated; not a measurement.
{"formula": "RuOF", "space_group": "P4_12_12", "property": "Bader charges", "method": {"name": "r²SCAN, with Bader's analysis of the density", "program": "our DFT code", "known_error": "In our tests on over 100 crystals, our DFT code's and VASP's mean charges of an element differed by 0.01 e in the median, and by about 0.3 e at most, in perchlorates, where our DFT code's match a calculation with all the electrons."}, "notes": ["A Bader charge is not an oxidation state: in a salt it's usually smaller, and in an alloy it also counts how the atoms share the space.", "Our own script averages the atoms' charges, and gives any maximum of the density on a bond between two like atoms of a non-metal or metalloid to those atoms.", "Electrons between the atoms, as in an electride, count as an atom's unless the density has a maximum there."], "caution": "The crystal's structure or ground state is in some doubt; see the notes after the results.", "structure": {"cell": {"a": 4.648, "c": 6.301}, "sites": [["Ru", "4a", 0.0302, 0.0302, 0], ["O", "4a", 0.3208, 0.3208, 0], ["F", "4a", 0.708, 0.708, 0]], "relaxed_in": "r²SCAN", "starting_structure": "a calculated one from the Open Quantum Materials Database"}, "values": {"mean_charges_e": {"Ru": 1.61, "O": -0.93, "F": -0.67}, "mean_basin_volumes_Å3": {"Ru": 12.4, "O": 10.9, "F": 10.7}}, "ground_state": {"method": "r²SCAN", "program": "our DFT code", "energy_above_hull_meV_per_atom": 118, "magnetic_order": "none"}, "notes_on_the_results": {"notes": ["The remaining notes are on the crystal's structure and ground state.", "The ground state's bands, in r²SCAN, touch or overlap only slightly, and that functional can close a real gap."]}, "run_times": {"this_property": ["Our DFT code, r²SCAN single point with Bader charges (12 atoms, 640 k-points): 18 s on 4 vCPUs (AMD EPYC)."]}}